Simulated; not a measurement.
{"series": "The resistivity of foreign atoms between the sites of Ag", "what_changes": "the foreign element", "about": "These values are gathered from the members' own records, and the series may have further members that aren't given here. A pair of members is compared in the methods that have both. The methods disagree on it if two put it in opposite orders, each by more than any stated margin, and it's otherwise too close to tell if one is within that margin. Signs are counted likewise. A percentage is null where the mean size is within the margin. Agreement between methods doesn't show that they're right.", "quantities": [{"quantity": "the added resistivity in the dilute limit, in µΩ·cm per at.%, as a mean over directions", "methods_and_checks": ["The cold residual resistivity of a lone relaxed defect, by plane-wave PAW DFT, with no spin–orbit coupling. This method passed its lab check on elemental metals. The main method differed from the measured residual resistivities of 67 solutes and vacancies, in 12 elemental metals, by 30% on average, where our limit for passing is 35%. The 6 vacancies were off by a factor of 1.6 on average (5 too high), and the 12 solutes in cobalt by a factor of 1.6 on average (11 too low). The worst was a magnetic solute, too low by a factor of 4.9 in r²SCAN, but within a quarter in three other functionals. The main method differed from 6 less certain values, among them Ru's only two, by a factor of 2.3 on average. We found no measurement for Rh, Ir or a compound."], "members": [{"member": "H", "r²SCAN": 2.21, "PBEsol": 1.85, "RPBE": 2.31, "LAK": 2.81}, {"member": "B", "r²SCAN": 6.34, "PBEsol": 5.85, "RPBE": 6.43, "LAK": 7.27}, {"member": "C", "r²SCAN": 9.94, "PBEsol": 9.71, "RPBE": 10.1, "LAK": 10.3}, {"member": "N", "r²SCAN": 9.58, "PBEsol": 9.72, "RPBE": 9.67, "LAK": 9.25}, {"member": "O", "r²SCAN": 6.19, "PBEsol": 6.28, "RPBE": 6.19, "LAK": 5.77}, {"member": "F", "r²SCAN": 3.5, "PBEsol": 3.34, "RPBE": 3.46, "LAK": 3.29}, {"member": "P", "r²SCAN": 10.4, "PBEsol": 10.1, "RPBE": 10.4, "LAK": 10.6}, {"member": "S", "r²SCAN": 9.85, "PBEsol": 9.98, "RPBE": 9.77, "LAK": 9.29}, {"member": "Cl", "r²SCAN": 7.2, "PBEsol": 7.27, "RPBE": 7.03, "LAK": 6.64}], "agreement": {"margin": 0.1, "all methods": {"on_each_member's_sign": {"agree": 9, "disagree": 0}, "on_each_pair's_order": {"agree": 31, "disagree": 3, "too_close_to_tell": 2}}, "PBEsol against r²SCAN": {"on_each_member's_sign": {"agree": 9, "disagree": 0}, "on_each_pair's_order": {"agree": 33, "disagree": 1, "too_close_to_tell": 2}, "mean_difference": -0.123, "mean_absolute_difference_as_percent_of_the_mean_size": 3.0, "mean_absolute_difference_in_changes_between_members_as_percent_of_their_mean_size": 8.1}, "RPBE against r²SCAN": {"on_each_member's_sign": {"agree": 9, "disagree": 0}, "on_each_pair's_order": {"agree": 34, "disagree": 0, "too_close_to_tell": 2}, "mean_difference": 0.0167, "mean_absolute_difference_as_percent_of_the_mean_size": 1.1, "mean_absolute_difference_in_changes_between_members_as_percent_of_their_mean_size": 3.5}, "LAK against r²SCAN": {"on_each_member's_sign": {"agree": 9, "disagree": 0}, "on_each_pair's_order": {"agree": 33, "disagree": 1, "too_close_to_tell": 2}, "mean_difference": 0.00111, "mean_absolute_difference_as_percent_of_the_mean_size": 6.4, "mean_absolute_difference_in_changes_between_members_as_percent_of_their_mean_size": 18.4}}}]}